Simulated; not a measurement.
{"formula": "Rh2AgB", "space_group": "P-3m1", "property": "electric field gradients and quadrupole couplings", "method": {"name": "r²SCAN", "program": "dft", "known_error": "In our tests on 74 crystals, 83 quadrupole couplings of various elements lay typically 10% from the measured ones, and within 25% four times in five, though small ones can be far off."}, "notes": ["The gradients are for atoms at rest. Vzz is the tensor's principal value of largest size."], "caution": "Some of these results are doubtful; see the notes after them.", "values": {"sites": {"Rh": {"Vzz_1e21_V_per_m2": -1.63, "asymmetry": 0.0}, "Ag": {"Vzz_1e21_V_per_m2": -2.7, "asymmetry": 0.0}, "B": {"Vzz_1e21_V_per_m2": 0.0}}}, "structure": {"cell": {"a": 2.982, "c": 6.871}, "sites": [["Rh", "2d", "1/3", "2/3", 0.3281], ["Ag", "1a", 0, 0, 0], ["B", "1b", 0, 0, 0.5]], "relaxed_in": "r²SCAN", "starting_structure": "a calculated one from the Alexandria database"}, "ground_state": {"method": "r²SCAN", "program": "dft", "energy_above_hull_meV_per_atom": 63, "magnetic_order": "none"}, "notes_on_the_results": {"notes": ["At B, Vzz is under 0.005 in size, and is counted as zero.", "At Rh and Ag, a coarser mesh of k-points may change the gradient by up to a quarter, or by 0.04 × 10²¹ V/m² where it is small."]}, "run_times": {"this_property": ["r²SCAN single point with electric field gradients, 2 runs (4 atoms): 10 s (8,748 k-points) and 17 s (19,773 k-points) on 16 vCPUs (AMD EPYC)."]}}